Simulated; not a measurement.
{"formula": "Fr2KLaBr6", "space_group": "Fm-3m", "property": "spin–orbit splittings at the band edges", "method": {"name": "r²SCAN with spin–orbit coupling", "program": "dft", "known_error": "In our tests on 11 semiconductors with no atom heavier than tellurium, r²SCAN's split-off energies were typically 5% under the measured ones (in Carrier and Wei, arXiv:cond-mat/0403409), while its gaps are usually too narrow, and its spin splittings have had only one test against measurement (Sakano et al., arXiv:1205.3005)."}, "notes": ["The bands, and so the gap, were made self-consistent with spin–orbit coupling, with no atom moved.", "The crystal has an inversion, which with time reversal keeps every level twofold, so no band's spins are split.", "The remaining notes are on the crystal's structure and ground state.", "Nearly all the compounds of Fr from which the hull is built are copies of like elements' compounds, so a missing competing phase is likelier than usual.", "The gap of a halide in r²SCAN+rVV10 is typically 25 to 35% too narrow, by our tests.", "With spin–orbit coupling a gap in r²SCAN+rVV10 is usually too narrow, so it needn't be nearer the real one than the gap without."], "structure": {"cell": {"a": 11.933}, "sites": [["Fr", "8c", 0.25, 0.25, 0.25], ["K", "4a", 0, 0, 0], ["La", "4b", 0.5, 0.5, 0.5], ["Br", "24e", 0.2568, 0, 0]], "relaxed_in": "r²SCAN+rVV10", "starting_structure": "a guess, made by putting other elements into another crystal's structure, with its cell estimated from like compounds, by learned potentials and a fit to DFT's volumes"}, "values": {"r²SCAN_gap_without_the_coupling_eV": 4.74, "r²SCAN_gap_with_the_coupling_eV": 4.59, "valence_top_at": "Γ", "conduction_bottom_at": "Γ", "valence_spin_splitting_meV": 0, "valence_spin_splitting_coefficient_α_eV_Å": 0, "conduction_spin_splitting_meV": 0, "conduction_spin_splitting_coefficient_α_eV_Å": 0}, "ground_state": {"method": "r²SCAN+rVV10", "program": "dft", "energy_above_hull_meV_per_atom": 38, "magnetic_order": "none"}, "notes_on_the_results": {"notes": ["Without the coupling, the valence edge at Γ is a threefold level. With it, the second pair of levels there lies under 1 meV lower than the first, and the third 126 meV lower. The closest fit to one threefold level has a split-off energy of 126 meV. That doesn't count as a value, since without the coupling another level lies only 207 meV beyond it, and may be among those pairs.", "Without the coupling, the conduction edge isn't a threefold level that lies clear of the other bands, so it gets no split-off energy."]}, "run_times": {"this_property": ["r²SCAN single point, 2 runs (10 atoms): 11 s (3×3×3 k-mesh) and 18 s (5×5×5 k-mesh) on 4 vCPUs (Intel Xeon).", "r²SCAN single point with band energies, 2 runs (10 atoms, 3×3×3 k-mesh): 12 s (bands at 2 k-points) and 27 s (bands at 22 k-points) on 4 vCPUs (Intel Xeon).", "r²SCAN+SOC single point with band energies (10 atoms, 3×3×3 k-mesh, with a search for the band edges over many further k-points): 59 s on 16 vCPUs (Intel Xeon).", "Together these used 20 vCPU-minutes."]}}